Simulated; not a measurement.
{"formula": "AlIrO4", "space_group": "I4_1md", "property": "magnetic ground state among collinear orders", "method": {"name": "r²SCAN", "program": "The DFT code, and the DFT code for spin–orbit coupling, in r²SCAN's locally collinear form", "known_error": "On oxides and halides that come out as metals without a U in our tests, it told rightly whether a magnet has a net moment or is an antiferromagnet in 25 of 44, and gave moments to 32 of 38 that have no magnetic order. Its competing phases and elements may have used one too. Put on one zero, their energies agreed within 0.13 meV per atom in nine of ten, but about one magnetic run in fifty ended in another state."}, "notes": ["The moments are spins alone, and a site's is that within a sphere whose radius is about 0.4 of its atom's shortest bond. That holds only a third to three quarters of a 4d or 5d ion's spin.", "A label such as O2 counts that element's sites, in the structure's order.", "The values with spin–orbit coupling rest on a further run, with no atom moved and the spins started along c. All the others leave it out.", "Without a U, r²SCAN can turn an insulating oxide or halide with moments into a metal.", "The magnetic orders were compared without spin–orbit coupling, which is strong on Ir, and can change which is lowest.", "r²SCAN can give a metal moments that are too large, or that the real one lacks, and can choose the wrong order."], "caution": "Some of these results are doubtful; see the notes after them.", "structure": {"cell": {"a": 6.26, "c": 5.964}, "sites": [["Al", "4a", 0, 0, 0], ["Ir", "4a", 0, 0, 0.4859], ["O", "8b", 0, 0.1943, 0.7458], ["O", "8b", 0, 0.1986, 0.232]], "relaxed_in": "r²SCAN", "starting_structure": "a calculated one from the Alexandria database"}, "values": {"magnetic_order": "antiferromagnetic", "kind_of_order_is_decided_in_this_method": false, "net_moment_μB_per_formula_unit": 0.0, "site_moments_μB": {"Ir": [0.3, -0.3], "O2": [0.06, -0.06]}, "with_spin_orbit": {"sizes_of_spin_moments_μB": {"Ir": 0.17}}, "without_it_on_the_same_k_points": {"sizes_of_spin_moments_μB": {"Ir": 0.31}}, "list_of_orders": [{"order": "the ground state's order (spins opposed in all of the Ir–Ir pairs at 3.47 Å)", "energy_meV_per_magnetic_atom": -4.9}, {"order": "no moments", "energy_meV_per_magnetic_atom": 0}]}, "ground_state": {"method": "r²SCAN", "program": "The DFT code, and the DFT code for spin–orbit coupling, in r²SCAN's locally collinear form", "energy_above_hull_meV_per_atom": 0}, "notes_on_the_results": {"notes": ["By their coarse meshes of k-points, the list's energies can be several meV off.", "The magnetic order is undecided, since the lowest states are too close to rank with confidence. The values are for one of them. Spins are opposed in all of the Ir–Ir pairs at 3.47 Å. The spins form alternating (110) layers, 2.2 Å apart.", "This is the lowest state found from seven collinear starts. The list's distances and energies, per Ir, are from rougher runs with fewer k-points, on the structure relaxed from parallel spins. With the two compared states relaxed and with the full k-points, this state lies 3.9 meV per Ir below the state without moments.", "By the formula's charges, its Ir has four 5d electrons, and in an octahedron spin–orbit coupling usually leaves such an ion with no moment (J = 0). So the real crystal may well have no moments on Ir, and no order of them. In our tests K₂OsBr₆ and Ba₂YIrO₆ kept their moments even with the coupling, though both are really non-magnetic (Warzanowski et al., doi:10.1103/PhysRevB.108.125120, 2023; and Hammerath et al., arXiv:1707.06027, 2017).", "The run with the coupling was started afresh, and also from larger moments. The starts ended within 0.1 meV per atom of each other, and the first is given.", "With spin–orbit coupling, Ir's spin density can point many ways within each atom, and r²SCAN has no unique form for that. The run with it takes the locally collinear form, which follows the spin's direction at each point. The gap and Ir's spin can depend strongly on that choice, and on the code. The projected form, which is the DFT code's default and takes only the spin along one axis, tends to give narrower gaps, and the multicollinear form wider ones. None is known to be the most accurate.", "The integral of the spin density's size, whatever its direction, is 0.38 μB per formula unit with the coupling and 0.66 without it."]}}